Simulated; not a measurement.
{"formula": "AgPb5Cl12", "space_group": "C2/m", "property": "magnetic ground state among collinear orders", "method": {"name": "r²SCAN+rVV10", "program": "dft", "known_error": "On insulators without a U in our tests, it told rightly whether a magnet has a net moment or is an antiferromagnet in 124 of 135, missed measured ordered moments by 0.4 μB on average, and gave an order to 9 of 22 that really have none. Its competing phases and elements may have used any of our builds. Put on one zero, their energies agreed within 0.13 meV per atom in nine of ten, but about one magnetic run in fifty ended in another state."}, "notes": ["The moments are spins alone, and a site's is that within a sphere whose radius is about 0.4 of its atom's shortest bond.", "A label such as Cl4 counts that element's sites, in the structure's order.", "The values with spin–orbit coupling rest on a further run, with no atom moved and the spins started along c. All the others leave it out.", "Without a U, the gap in r²SCAN+rVV10 of a compound with moments on an open d shell can be several times too narrow."], "caution": "Some of these results are doubtful; see the notes after them.", "structure": {"cell": {"a": 7.568, "b": 12.819, "c": 11.305, "beta": 105.47}, "sites": [["Ag", "2a", 0, 0, 0], ["Pb", "2d", 0, 0.5, 0.5], ["Pb", "4g", 0, 0.3402, 0], ["Pb", "4h", 0, 0.1661, 0.5], ["Cl", "4i", 0.1182, 0, 0.3677], ["Cl", "4i", 0.2987, 0, 0.8613], ["Cl", "8j", 0.1136, 0.3308, 0.3617], ["Cl", "8j", 0.201, 0.1395, 0.1171]], "relaxed_in": "r²SCAN+rVV10", "starting_structure": "a calculated one from the Alexandria database"}, "values": {"magnetic_order": "antiferromagnetic", "kind_of_order_is_decided_in_this_method": false, "net_moment_μB_per_formula_unit": 0.0, "site_moments_μB": {"Ag": [0.38, -0.38], "Cl4": [0.12, -0.12]}, "with_spin_orbit": {"sizes_of_spin_moments_μB": {"Ag": 0.38}}, "without_it_on_the_same_k_points": {"sizes_of_spin_moments_μB": {"Ag": 0.38}}, "list_of_orders": [{"order": "the ground state's order (spins opposed in half of the Ag–Ag pairs at 7.44 Å and all at 11.30 Å)", "energy_meV_per_magnetic_atom": -0.6}, {"order": "spins opposed in half of the Ag–Ag pairs at 7.44 Å and none at 11.30 Å", "energy_meV_per_magnetic_atom": -0.4}, {"order": "spins opposed in none of the Ag–Ag pairs at 7.44 Å and all at 11.30 Å", "energy_meV_per_magnetic_atom": -0.1}, {"order": "spins opposed in all of the Ag–Ag pairs at 7.44 Å and all at 11.30 Å", "energy_meV_per_magnetic_atom": 0.0}, {"order": "parallel spins", "energy_meV_per_magnetic_atom": 0}]}, "ground_state": {"method": "r²SCAN+rVV10", "program": "dft", "energy_above_hull_meV_per_atom": 90}, "notes_on_the_results": {"notes": ["By their coarse meshes of k-points, the list's energies can be several meV off.", "The crystal's relaxation moved far from the starting structure.", "The magnetic order is undecided, since the lowest states are too close to rank with confidence. One of them has a net moment of 1.0 μB per formula unit, and the values are for another. Spins are opposed in half of the Ag–Ag pairs at 7.44 Å and in all at 7.57 Å. The spins form alternating (1 1 −1) layers, 6.1 Å apart. With its spins parallel, the net moment is 1.00 μB per formula unit, which counts the spin outside the spheres too. The spins lie 7.4 Å or more apart and hardly couple, so they would be paramagnetic at all but the lowest temperatures.", "This is the lowest state found from 11 collinear starts. The list's distances and energies, per Ag, are from rougher runs with fewer k-points, on the structure relaxed from parallel spins. With the full k-points, and relaxed only where that promised a gain, this state lies 0.5 meV per Ag below parallel spins. Relaxing this order promised next to no gain, so its structure is the one to which the parallel start relaxed. The gap depends on the order: in r²SCAN+rVV10 and on the same k-points, another state, with a net moment of 1.0 μB per formula unit, has a gap that is 0.08 eV narrower. The list leaves out further states, from +0.1 up.", "The ground state's band edges weren't searched for again with spin–orbit coupling, so its gap with that may be too wide."]}}